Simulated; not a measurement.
{"formula": "Tl3VSe4", "space_group": "I-43m", "property": "second-order optical susceptibility", "method": {"name": "r²SCAN perturbation theory to third order, for the electrons at low frequency with the ions held, on the structure from r²SCAN+rVV10", "program": "The DFT code, with our own scripts for the figures over directions", "known_error": "In our tests on 17 crystals with gaps over 1.5 eV in r²SCAN, a main entry was typically 15% from the one measured with infrared light and at worst 3 times it, in NaNO₂, and small entries were far rougher."}, "notes": ["The response has local fields but no excitons, and keeps r²SCAN's own gap, which is about 1.8 eV on its k-mesh, though a mesh can miss the band edges.", "d is half of χ⁽²⁾, in Voigt's notation with x, y and z along a, b and c. Symmetry, and Kleinman's at low frequency, gives the entries that aren't listed, and all change sign in the inverted crystal.", "A powder's d is Kurtz and Perry's root mean square over orientations, which ignores phase matching. The largest d is a size, without its sign.", "A direction in square brackets is a lattice vector's.", "The tests that give the known error had no compound of Tl.", "The values leave out spin–orbit coupling.", "The remaining notes are on the crystal's structure and ground state.", "The gap in r²SCAN+rVV10 is typically 20 to 30% too narrow, by our tests."], "structure": {"cell": {"a": 7.729}, "sites": [["Tl", "6b", 0, 0.5, 0.5], ["V", "2a", 0, 0, 0], ["Se", "8c", 0.1703, 0.1703, 0.1703]], "relaxed_in": "r²SCAN+rVV10", "starting_structure": "a calculated one from the Materials Project"}, "values": {"powder_d_pm_per_V": 20.7, "largest_d_with_pump_and_harmonic_polarised_alike_pm_per_V": 28.3, "light_polarised_for_that_d": "along [111]", "d_pm_per_V": {"d14": 24.6}, "refractive_index": 2.931, "miller_ratio_pm_per_V": 0.047}, "ground_state": {"method": "r²SCAN+rVV10", "program": "dft", "energy_above_hull_meV_per_atom": 0, "magnetic_order": "none"}, "notes_on_the_results": {"notes": ["Miller's ratio is the powder's d over the cube of the mean linear susceptibility. The run bounds its own numerical error at 0.02 pm/V in an entry of d."]}, "run_times": {"this_property": ["r²SCAN DFPT Raman tensors and χ⁽²⁾ with their ground state (8 atoms, 4×4×4 k-mesh, 7×7×7 k-mesh for the density and further k-points of its own for the field's response): 64 s on 16 vCPUs (AMD EPYC)."]}}